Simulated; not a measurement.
{"formula": "TiRh", "space_group": "P4/mmm", "property": "surface energy and work function", "of": {"face": "(1 0 0)", "terminations": ["Ti, with Rh at 1.47 Å beneath it as cut", "Rh, with Ti at 1.47 Å beneath it as cut"]}, "method": {"name": "r²SCAN on a slab", "program": "dft", "known_error": "In our r²SCAN tests on four faces of Fe and Ni, work functions were 0.25 to 1.0 eV too low, and Fe's mean surface energy matched measurement; other magnets' are untested."}, "notes": ["The slab was started in the crystal's magnetic order, and no other was tried at the face.", "The surface stress is rough: in our test on one face of a metal, it went from 0.8 to 1.9 N/m with the mesh and the thickness.", "The cut breaks 40.0 Ti–Rh (2.69 Å), 10.0 Rh–Rh (2.94 Å) and 10.0 Ti–Ti (2.94 Å) bonds per nm², for the two new faces together.", "The slab's two sides differ, so its energy and stress are their means, and any pair of numbers is in the order of the terminations.", "The slab is bare and stoichiometric. A learned potential (PET-OMat) chose its cut and starting positions, from which r²SCAN relaxed it, with its middle held. A reconstruction may have been missed, and no other thickness was tried.", "The remaining notes are on the crystal's structure and ground state.", "A real form can lie above another if it is made at high pressure or temperature. DFT can also misrank two forms, as r²SCAN puts rutile above anatase, and hcp Co above bcc."], "caution": "Some of these results are doubtful; see the notes after them.", "values": {"mean_surface_energy_J_per_m2": 2.33, "work_function_eV": [3.75, 4.22], "mean_tensile_surface_stress_averaged_over_directions_N_per_m": 2.2, "outer_atoms_move_out_from_slab_middle_A": [{"Ti": -0.08}, {"Rh": -0.18}]}, "structure": {"cell": {"a": 2.945, "c": 3.395}, "sites": [["Ti", "1a", 0, 0, 0], ["Rh", "1d", 0.5, 0.5, 0.5]], "relaxed_in": "r²SCAN", "starting_structure": "a calculated one from the Materials Project", "slab": {"atoms": 16, "thickness_A": 11.8, "surface_cell": {"a": 2.94, "b": 6.79, "gamma": 90.0}}}, "ground_state": {"method": "r²SCAN", "program": "dft", "energy_above_hull_meV_per_atom": 24, "magnetic_order": "antiferromagnetic", "kind_of_order_is_decided_in_this_method": false}, "notes_on_the_results": {"notes": ["Another cut of this face, which the learned potential puts about as low or lower, wasn't calculated to the end or failed a check.", "The remaining notes are on the crystal's structure and ground state.", "The crystal lies 24 meV per atom above another structure of this formula, one built by analogy with a form of ZrRh, in space group Cmcm.", "The magnetic order is undecided, since the lowest states are too close to rank with confidence. DFT often gives a metal weak moments that the real one lacks, so this one's may not be real."]}, "run_times": {"this_property": ["The learned potential PET-OMat, first guess at the structure, which DFT may not use (4 atoms): 12 s on 4 vCPUs (Intel Xeon).", "The learned potential PET-OMat, screening and relaxations of candidate slabs, 3 runs (at most 96 atoms): from 22 s (1 face) to 78 s (12 faces) on 16 vCPUs (Intel Xeon), summing to 2.1 min.", "r²SCAN relaxation in a fixed cell, 7 runs (spin-polarised, cell with vacuum): from 94 s (8 atoms, 169 k-points, 5 steps) to 5.2 min (16 atoms, 78 k-points, 4 steps) on 16 vCPUs, summing to 20 min.", "r²SCAN relaxation in a fixed cell (32 atoms, 39 k-points, spin-polarised, cell with vacuum, 9 steps): 67 min on 32 vCPUs (Intel Xeon).", "r²SCAN single point, 6 runs: from 29 s (20 atoms, 133 k-points, cell with vacuum) to 3.2 min (32 atoms, 76 k-points, spin-polarised, cell with vacuum) on 16 vCPUs, summing to 7.4 min.", "r²SCAN single point, 7 runs: from 14 s (8 atoms, 1,690 k-points) to 1.9 min (8 atoms, 361 k-points, spin-polarised, cell with vacuum) on 4 vCPUs (AMD EPYC), summing to 5.9 min.", "r²SCAN relaxation in a fixed cell, with its SCF unconverged (32 atoms, 39 k-points, spin-polarised, cell with vacuum, 2 steps): 12 min on 16 vCPUs (AMD EPYC).", "Together these used 47 vCPU-hours.", "These runs were for 6 cuts of its faces together."]}}